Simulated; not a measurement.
{"formula": "Ti4CSb", "space_group": "C2/c", "property": "plasma frequency and Fermi velocity", "method": {"name": "r²SCAN", "program": "The DFT code and BoltzTraP2 26.3.1", "known_error": "In our tests on 28 metals, its plasma frequencies missed the measured ones by 13% in the median and were mostly too high, most of all in the magnets Fe and FeSn, at 1.7 and 2.6 times the measured."}, "notes": ["BoltzTraP2 interpolated the bands from 751 irreducible k-points. The sums over the Fermi surface are at 300 K, without spin–orbit coupling. The plasma frequency is Drude's, unscreened. All electrons are taken to have one mean free path λ, which isn't calculated. Correlations that make electrons heavier are left out."], "structure": {"cell": {"a": 12.795, "b": 5.082, "c": 6.061, "beta": 105.36}, "sites": [["Ti", "8f", 0.0991, 0.0867, 0.9487], ["Ti", "8f", 0.1957, 0.429, 0.6684], ["C", "4c", 0.25, 0.25, 0], ["Sb", "4e", 0, 0.385, 0.25]], "relaxed_in": "r²SCAN", "starting_structure": "a calculated one from the Alexandria database"}, "values": {"plasma_frequency_eV": 1.92, "rms_fermi_velocity_1e5_m_per_s": 1.82, "resistivity_times_mean_free_path_1e-16_ohm_m2": 25.5, "lowest_plasma_frequency_eV": 1.67, "highest_plasma_frequency_eV": 2.21, "resistivity_times_mean_free_path_along_best_axis_1e-16_ohm_m2": 20.1, "resistivity_times_mean_free_path_along_worst_axis_1e-16_ohm_m2": 31.4}, "ground_state": {"method": "r²SCAN", "program": "dft", "energy_above_hull_meV_per_atom": 106, "magnetic_order": "none"}, "notes_on_the_results": {"notes": ["The plasma frequency is 2.21 eV at 23° from [101], 1.84 at 17° from [10−1] and 1.67 along b, with a root mean square of 1.92. On their own k-mesh, these sums have 0.67 states per eV and atom at the Fermi level.", "The resistivity times λ is 20.1 × 10⁻¹⁶ Ω m² at 21° from [101], 27.9 at 19° from [10−1] and 31.4 along b, with a harmonic mean of 25.5."]}, "run_times": {"this_property": ["r²SCAN single point with band energies, 5 runs (12 atoms, 240 k-points): from 8 s (bands at 119 k-points) to 38 s (bands at 319 k-points) on 16 vCPUs, summing to 2.1 min.", "BoltzTraP2, band interpolation and Boltzmann transport, 3 runs (12 atoms): from 4 s (6 bands, 119 irreducible k-points) to 7 s (6 bands, 751 irreducible k-points) on 4 vCPUs (AMD EPYC), summing to 17 s.", "Together these used 34 vCPU-minutes."]}}